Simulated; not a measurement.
{"what": "Modifying a surface, as before an etch: N replaced by 3 F, on bare AlN(10-10)", "coverage": "3 exchanges in the cell, which is 3.2 per nm², or 1/2 for each (1×1) cell of the unreconstructed face", "series": "The coverage changes, through 1, 2, 3, 4 and 6 in the cell.", "method": "Plane-wave PAW DFT in our DFT code, with a smooth cutoff centred on 570 eV, a Γ-centred 2×2 mesh, a dipole correction, and Gaussian smearing of 0.02 eV, extrapolated to zero. Slabs and gases were relaxed in r²SCAN+rVV10. RPBE, rev-vdW-DF2 and HSE06 are single points on the r²SCAN+rVV10 structures and lattice, and of those only rev-vdW-DF2 has dispersion. The cell keeps the untreated lattice, so a modified layer can be strained. Energies have no zero-point, thermal or spin–orbit terms, and none is a barrier. Each slab's energy had a search for lower electronic states, spin-polarised ones included (a lighter one in HSE06). Each gas is the lowest of a few shapes, in each functional's own lowest spin, which needn't be the measured ground state.", "starting_surface": "Al₄₈N₄₈, over 92.6 Å². The slab was cut from the bulk crystal, with 4 bilayers and a bare, relaxed back. The lowest 2 are held.", "search": "Basin hopping with short anneals, on the learned potentials PET-MAD-XS and PET-MAD-S (1.6), which have no spin, tried 10,931 structures, with the added atoms on the surface, in its bonds and beneath it. The lowest structures on like materials, at a lower coverage (repeated at other sites) and with other added elements were also tried here, first on a learned potential. The surface's own atoms could move, but none was added or lost beyond the exchange, which fixes only the net composition. A structure didn't count if a molecule had come off, if two like added atoms had bonded, if one lay among the held atoms, or if it stood over 6 Å above the starting top. DFT calculated 16 of them and relaxed 3, with PET-MAD-S choosing the optimiser's steps. The lowest in this cell needn't be the real surface's form, nor one that it can reach.", "known_errors": "This surface's values haven't been checked against measurements. On elemental metals, r²SCAN+rVV10 overbound 14 measured adatoms by a mean 12% of their bonds (0.41 eV), and RPBE erred by 5%. Against nine measured enthalpies of reactions among main-group gases, the bare electronic energies were off by a mean 2% (0.16 eV) in r²SCAN+rVV10, 8% in RPBE, 5% in rev-vdW-DF2 and 2% in HSE06. Against four of tungsten's fluorides, which also lack spin–orbit coupling, r²SCAN+rVV10 overbound by a mean 7% (0.9 eV). Removal energies haven't been checked against measurements, and aren't etch rates. They can jump by several eV between coverages, with how well the hole heals. Of about 1,600 whose remaining atoms another calculation also reached, a fifth were over 10% lower with the rest in its lowest known form. RPBE's removal energies can be far below the others'. In one test each on Si, TiN and HfO₂, relaxing the slabs in RPBE at its own volume raised them by 1, 5 and 19% (up to 0.65 eV), which closed under a fifth of that difference. A second search, twice as hard and from another seed, ended over 0.05 eV a cell above or below the first in 3 of 78 plain overlayers, and in 33 of 76 rebuilt layers. Those 33 differed by a median 3% of the mean reaction energy (0.04 eV), and four by over 10%. On the same structures and one k-point, VASP differed from our DFT code by a mean 0.7% in both 173 reaction energies (0.01 eV) and 100 removal energies (0.03 eV).", "lowest_structure_in_r²SCAN+rVV10": "The added atoms lie on the surface, and break none of its back bonds. New bonds among the surface's own atoms: 3 Al–N.", "reaction_energies_eV (negative is downhill)": [{"reaction": "N(surface) + 3 HF(g) → 3 F(surface) + NH₃(g)", "mean_from_the_starting_surface": {"r²SCAN+rVV10": -6.21, "RPBE": -5.37, "rev-vdW-DF2": -5.7, "HSE06": -5.72}, "methods_on_its_sign": "they agree", "mean_from_2_to_3_in_the_cell": {"r²SCAN+rVV10": -5.32, "RPBE": -4.46, "rev-vdW-DF2": -4.84, "HSE06": -4.76}}, {"reaction": "N(surface) + 3/2 F₂(g) → 3 F(surface) + 1/2 N₂(g)", "mean_from_the_starting_surface": {"r²SCAN+rVV10": -13.65, "RPBE": -12.66, "rev-vdW-DF2": -12.99, "HSE06": -13.33}, "methods_on_its_sign": "they agree"}], "taking_off_an_atom": {"about": "The energy to take one atom of the surface into the gas, alone or with ligands from within 5 Å. PET-MAD-S ranked up to 12 unlike atoms that have enough within that reach, mostly with only their own and the nearest others, and DFT relaxed what the easiest of those left behind. That had no further search, so each value is an upper bound on its reaction's energy in this cell. A lone atom was taken from a modified site. Bonds and moves are net changes, since a like atom can drop into the hole. Only these products were tried.", "from_this_surface": [{"leaves_as": "AlF₃(g)", "its_unpaired_electrons_in_r²SCAN+rVV10": 0, "energy_eV": {"r²SCAN+rVV10": 6.71, "RPBE": 5.22, "rev-vdW-DF2": 6.07, "HSE06": 6.06}, "methods_on_the_sign": "they agree", "bonds_cut": {"Al–N": 3, "Al–F": 4}, "net_bonds_gained_by_the_rest": {"Al–F": 1, "Al–N": -1}, "its_ligands": "It had 1 of its 3 ligands, but by the net change it left 1 of those behind, and took 3 from other atoms.", "atoms_tried": 3, "largest_move_of_the_rest_Å": 0.81}]}, "the_modified_layer": {"about": "All in r²SCAN+rVV10, as means over each group. For the surface's own atoms, two numbers are the values before and after the modification. Bonds are judged by distance. A back bond joins two of the starting surface's atoms, other than H and terminal groups, and counts as broken once it's 25% longer or another atom has gone into it. ICOHP (more negative for a stronger covalent bond, and not a bond energy) and the bond order ICOBI come from our DFT code's own, still provisional projection, and compare only between bonds of the same elements. Bader's charges are left out where their basins are in doubt. Löwdin's depend on the projection, and show only trends.", "added_atoms": [{"atoms": "6 F, bonded to 1 Al", "height_over_those_Å": 1.47, "Bader_charge_e": -0.87, "Löwdin_charge_e": -0.51, "F–Al": {"length_Å": 1.641, "ICOHP_eV": -7.9, "ICOBI": 0.67}}, {"atoms": "3 F, bonded to 2 Al", "height_over_those_Å": 0.69, "Bader_charge_e": -0.94, "Löwdin_charge_e": -0.42, "F–Al": {"length_Å": 1.783, "ICOHP_eV": -5.29, "ICOBI": 0.39}}], "lowest_and_highest_added_atom_over_the_starting_top_Å": [-0.23, 1.69], "mean_distance_to_the_nearest_like_added_atom_Å": {"F": 2.89}, "the_surface's_atoms": [{"atoms": "12 Al, bonded to 1 F of the added atoms", "rise_Å": 0.12, "Bader_charge_e": [2.47, 2.53], "change_of_Löwdin_charge_e": 0.11, "back_bonds_an_atom": {"before": 3.5, "kept": 2.8, "lost_in_the_exchange": 0.8, "new": {"N": 0.2}}, "kept_back_bonds": {"to": "N", "length_Å": [1.861, 1.891], "ICOHP_eV": [-5.81, -5.54], "ICOBI": [0.653, 0.605]}}], "broken_back_bonds_in_the_cell": 0}, "levels_eV": {"about": "The edges are the highest filled and lowest empty levels on the mesh, from the vacuum over the top face. The whole slab's are often states of its untreated back, so the upper half's take only levels with a third or more of their weight above about the starting slab's middle, and can jump by 1 eV or more as a level crosses that share. They are a thin slab's, which may be surface states, and aren't the bulk's ionisation energy or electron affinity.", "edges": {"r²SCAN+rVV10": {"before": {"whole_slab": [-5.83, -2.68], "upper_half": [-5.83, -2.68]}, "after": {"whole_slab": [-9.38, -6.11], "upper_half": [-9.84, -4.46]}}, "HSE06": {"before": {"whole_slab": [-6.3, -2.43], "upper_half": [-6.3, -2.43]}, "after": {"whole_slab": [-10.07, -6.06], "upper_half": [-10.51, -4.36]}}}, "rise_of_the_vacuum_level_over_the_held_atoms'_potential": {"r²SCAN+rVV10": 3.55, "RPBE": 3.47, "rev-vdW-DF2": 3.38, "HSE06": 3.76}}, "other_structures": {"others_that_r²SCAN+rVV10_relaxed_to_within_0.01_to_0.2_eV_a_cell": 0, "some_with_other_sites_or_bonds (which needn't be the next lowest)": [{"r²SCAN+rVV10_energy_above_this_one_eV_a_cell": 0.71, "added_atoms": "5 F bonded to 2 Al; 4 F bonded to 1 Al. Broken bonds of the surface's own: 1. New ones: 3."}]}, "structure": {"about": "Relaxed in r²SCAN+rVV10, in Cartesian Å, and without its 48 deepest atoms.", "cell": [[10.556, 0.0, 0.0], [-4.685, 8.773, 0.0], [0.0, 0.0, 28.0]], "added": ["F 0.59 8.77 12.55", "F 0.20 2.92 12.55", "F 5.67 5.85 12.55", "F 3.17 3.95 12.50", "F -1.91 6.88 12.50", "F 8.25 1.03 12.50", "F -0.74 4.69 10.63", "F 4.34 1.77 10.63", "F 4.73 7.61 10.63"], "others": ["Al 0.56 2.25 11.11", "Al 0.96 8.09 11.11", "Al 6.04 5.17 11.11", "Al -2.24 7.49 11.00", "Al 2.84 4.57 11.00", "Al 7.92 1.64 11.00", "N 1.53 0.43 10.82", "N 7.01 3.35 10.82", "N 1.93 6.28 10.82", "N -3.22 6.11 10.06", "N 4.54 4.61 10.06", "N 9.62 1.69 10.06", "N -0.54 7.54 10.06", "N 1.86 3.18 10.06", "N 6.94 0.26 10.06", "Al -2.37 4.43 9.94", "Al 5.45 2.97 9.94", "Al 2.71 1.51 9.94", "Al 0.37 5.90 9.93", "Al 3.11 7.36 9.93", "Al -0.02 0.05 9.93", "Al 4.31 5.13 8.25", "Al 7.03 6.59 8.25", "Al 6.63 0.74 8.25", "Al -1.17 2.21 8.25", "Al -0.77 8.06 8.25", "Al 1.55 3.66 8.25", "N -2.05 3.89 8.19", "N 5.73 2.41 8.19", "N 3.03 0.96 8.19", "N 0.65 5.33 8.19", "N 6.13 8.26 8.19", "N 3.42 6.81 8.19", "N 8.28 0.97 7.33", "N -1.88 6.82 7.33", "N 3.20 3.89 7.33", "N 5.95 5.34 7.33", "N 0.47 2.41 7.33", "N 0.87 8.26 7.33", "Al 6.84 3.67 7.33", "Al 1.76 6.59 7.32", "Al 1.36 0.74 7.32", "Al -0.99 5.15 7.31", "Al 4.09 2.22 7.31", "Al 4.49 8.07 7.31"]}, "run_times": ["r²SCAN+rVV10 relaxation of the starting surface in our DFT code, with other functionals' single points (96 atoms): 544 s on 16 vCPUs (Intel Xeon).", "r²SCAN+rVV10 relaxations of a gas in our DFT code, with other functionals' single points, 5 runs (2 to 4 atoms): 56 to 1,851 s each on 8 vCPUs (AMD EPYC).", "relaxations with the treatment undone, on the learned potential PET-MAD-S (1.6): 138 s on 16 vCPUs (AMD EPYC).", "HSE06 single points in our DFT code, from r²SCAN+rVV10's states, 2 runs (96 to 102 atoms): 525 to 646 s each on 32 vCPUs (AMD EPYC 9755, Intel Xeon).", "basin hopping on the learned potentials PET-MAD-XS and PET-MAD-S (1.6), 2 runs (102 atoms): 2,115 to 2,330 s each on 16 vCPUs (AMD EPYC).", "r²SCAN+rVV10 relaxations of a coverage's candidates in our DFT code, with other functionals' single points (102 atoms): 594 s on 16 vCPUs (AMD EPYC).", "relaxations with a learned potential, and not DFT, 3 runs (102 atoms): 1 to 2 s each on one shared H100.", "r²SCAN+rVV10 relaxations of the surfaces that products leave behind, in our DFT code, with other functionals' single points (98 atoms): 594 s on 16 vCPUs (Intel Xeon)."]}